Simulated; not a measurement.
{"formula": "Ca2CrO4Cl", "space_group": "Pbcm", "property": "phonon spectrum", "method": {"name": "harmonic phonons by finite displacements in r²SCAN+U", "program": "The DFT code for the forces and phonopy 4.13 for the interpolation, with our own scripts for the force constants and sums", "known_error": "In our tests of r²SCAN on magnetic insulators, mostly with a U, the highest optical frequency at Γ, without any longitudinal shift, was typically 1% from the measured one and at worst 35% (17 crystals), and the entropy, which lacks the spins' part, up to 22% too low (4)."}, "notes": ["The force constants are from frozen waves at 8 distinct wavevectors, on a superlattice that is at least 12 Å across.", "The LO–TO splitting is from Born charges and ε∞ found by perturbation theory with PBEsol+U, on the crystal as relaxed in PBEsol+U, with a U of 2.8 eV on Cr, so the longitudinal modes and the highest frequency are less sure than the rest.", "The optical frequencies at Γ are without the shift of the longitudinal modes.", "The sums over the modes are given whether or not the crystal survives to each temperature, and leave out anharmonicity, thermal expansion and the spins' part.", "An instability between the calculated wavevectors could be missed, as could a weak one to a uniform strain.", "The Debye temperature is that of a Debye spectrum with the same mean frequency, and can lie far from the usual one, which rests on the sound waves.", "The dispersion's lines are in the reciprocal axes of the conventional cell, and run from Γ up to the wave that doubles the primitive cell. A point with * is interpolated, which is least sure for the lowest branches, and can make a real mode imaginary. At ζ = 0 the longitudinal modes have their shift for that direction. Only the lowest and the highest modes are listed, and … stands for the rest.", "Wavevectors q are in the reciprocal axes of the conventional cell.", "The remaining notes are on the crystal's structure and ground state.", "r²SCAN+U can choose the wrong magnetic order, or give one to a crystal that really has none."], "caution": "The crystal's structure or ground state is in some doubt; see the notes after the results.", "structure": {"cell": {"a": 6.238, "b": 7.099, "c": 10.962}, "sites": [["Ca", "4c", 0.1192, 0.25, 0], ["Ca", "4d", 0.3602, 0.5294, 0.25], ["Cr", "4c", 0.6227, 0.25, 0], ["Cl", "4d", 0.0254, 0.8261, 0.25], ["O", "8e", 0.2104, 0.5693, 0.0333], ["O", "8e", 0.4565, 0.2368, 0.6227]], "relaxed_in": "r²SCAN+U (U = 1 eV on Cr)", "starting_structure": "a measured one from the Crystallography Open Database"}, "values": {"has_imaginary_modes": false, "highest_frequency_cm-1": 931, "optical_frequencies_at_gamma_cm-1": [63, 65, 81, 85, 99, 103, 116, 122, 123, 124, 126, 127, 133, 135, 145, 148, 149, 152, 153, 153, 159, 162, 162, 165, 169, 169, 177, 179, 180, 185, 189, 196, 198, 202, 210, 214, 215, 216, 217, 221, 223, 230, 234, 242, 242, 245, 251, 252, 254, 257, 258, 260, 264, 272, 277, 279, 285, 299, 310, 315, 317, 336, 337, 347, 356, 379, 388, 390, 398, 403, 421, 421, 424, 435, 442, 444, 447, 721, 750, 753, 795, 822, 824, 828, 839, 844, 845, 846, 858, 864, 871, 871, 892], "highest_longitudinal_frequency_at_gamma_cm-1": 918, "frequencies_at_zone_boundary_cm-1": {"q = (0, 0, 1/2)": [45, 45, 49, 49, 65, 65, 96, 96, 112, 112, 122, 122, 127, 127, 133, 133, 136, 136, 138, 138, 155, 155, 159, 159, 165, 165, 173, 173, 176, 176, 186, 186, 192, 192, 193, 193, 202, 202, 211, 211, 218, 218, 228, 228, 229, 229, 240, 240, 241, 241, 256, 256, 259, 259, 273, 273, 276, 276, 296, 296, 313, 313, 320, 320, 342, 342, 346, 346, 385, 385, 402, 402, 405, 405, 424, 424, 439, 439, 444, 444, 747, 747, 771, 771, 834, 834, 836, 836, 844, 844, 866, 866, 866, 866, 887, 887], "q = (1/2, 0, 0)": [58, 64, 69, 77, 80, 88, 95, 100, 103, 109, 111, 127, 130, 133, 133, 134, 136, 143, 147, 150, 163, 167, 167, 168, 168, 170, 172, 172, 174, 181, 182, 194, 197, 199, 202, 203, 206, 207, 208, 212, 218, 220, 221, 221, 225, 226, 234, 242, 243, 249, 251, 255, 258, 275, 277, 283, 288, 292, 292, 295, 296, 304, 311, 317, 327, 340, 344, 356, 366, 385, 391, 402, 402, 411, 416, 421, 434, 438, 457, 464, 738, 744, 779, 780, 808, 809, 826, 833, 844, 845, 849, 852, 858, 878, 890, 931], "q = (1/2, 0, 1/2)": [61, 61, 87, 87, 91, 91, 101, 101, 106, 106, 119, 119, 131, 131, 134, 134, 139, 139, 153, 153, 158, 158, 159, 159, 163, 163, 172, 172, 178, 178, 191, 191, 199, 199, 202, 202, 210, 210, 214, 214, 214, 214, 223, 223, 230, 230, 236, 236, 246, 246, 251, 251, 259, 259, 276, 276, 289, 289, 299, 299, 303, 303, 314, 314, 335, 335, 353, 353, 373, 373, 402, 402, 403, 403, 418, 418, 434, 434, 460, 460, 760, 760, 760, 760, 816, 816, 822, 822, 844, 844, 854, 854, 868, 868, 910, 910], "q = (0, 1/2, 0)": [73, 73, 76, 76, 103, 103, 105, 105, 110, 110, 113, 113, 127, 127, 130, 130, 137, 137, 142, 142, 148, 148, 152, 152, 166, 166, 176, 176, 182, 182, 192, 192, 197, 197, 198, 198, 201, 201, 211, 211, 214, 214, 225, 225, 232, 232, 236, 236, 242, 242, 244, 244, 249, 249, 264, 264, 270, 270, 273, 273, 322, 322, 328, 328, 329, 329, 362, 362, 389, 389, 395, 395, 406, 406, 434, 434, 435, 435, 442, 442, 748, 748, 814, 814, 824, 824, 845, 845, 845, 845, 855, 855, 857, 857, 885, 885], "q = (0, 1/2, 1/2)": [83, 83, 83, 83, 88, 88, 88, 88, 112, 112, 112, 112, 134, 134, 134, 134, 145, 145, 145, 145, 160, 160, 160, 160, 170, 170, 170, 170, 175, 175, 175, 175, 203, 203, 203, 203, 205, 205, 205, 205, 220, 220, 220, 220, 230, 230, 230, 230, 242, 242, 242, 242, 255, 255, 255, 255, 272, 272, 272, 272, 324, 324, 324, 324, 346, 346, 346, 346, 397, 397, 397, 397, 415, 415, 415, 415, 439, 439, 439, 439, 776, 776, 776, 776, 837, 837, 837, 837, 853, 853, 853, 853, 872, 872, 872, 872], "q = (1/2, 1/2, 0)": [90, 90, 101, 101, 101, 101, 104, 104, 105, 105, 115, 115, 126, 126, 133, 133, 141, 141, 146, 146, 164, 164, 169, 169, 176, 176, 183, 183, 186, 186, 189, 189, 194, 194, 200, 200, 205, 205, 208, 208, 213, 213, 218, 218, 227, 227, 243, 243, 245, 245, 253, 253, 254, 254, 268, 268, 272, 272, 274, 274, 318, 318, 323, 323, 329, 329, 350, 350, 385, 385, 403, 403, 409, 409, 430, 430, 439, 439, 441, 441, 744, 744, 782, 782, 808, 808, 836, 836, 839, 839, 852, 852, 875, 875, 902, 902], "q = (1/2, 1/2, 1/2)": [92, 92, 92, 92, 103, 103, 103, 103, 110, 110, 110, 110, 134, 134, 134, 134, 152, 152, 152, 152, 161, 161, 161, 161, 182, 182, 182, 182, 188, 188, 188, 188, 196, 196, 196, 196, 204, 204, 204, 204, 216, 216, 216, 216, 234, 234, 234, 234, 248, 248, 248, 248, 255, 255, 255, 255, 278, 278, 278, 278, 323, 323, 323, 323, 338, 338, 338, 338, 397, 397, 397, 397, 420, 420, 420, 420, 437, 437, 437, 437, 764, 764, 764, 764, 819, 819, 819, 819, 848, 848, 848, 848, 890, 890, 890, 890]}, "dispersion_cm-1": {"(ζ, 0, 0)": {"ζ = 0": [0, 0, 0, 63, 65, 81, 85, 99, 103, 116, 122, 123, 124, 126, 127, 135, 138, "…", 858, 864, 871, 892, 918], "ζ = 1/4*": [38, 43, 57, 65, 88, 91, 92, 102, 103, 110, 117, 124, 127, 133, 135, "…", 854, 863, 880, 884, 925], "ζ = 1/2": [58, 64, 69, 77, 80, 88, 95, 100, 103, 109, 111, 127, 130, 133, 133, "…", 852, 858, 878, 890, 931]}, "(0, ζ, 0)": {"ζ = 0": [0, 0, 0, 63, 69, 81, 85, 99, 103, 116, 122, 123, 124, 126, 128, 133, 135, "…", 858, 864, 871, 871, 902], "ζ = 1/4*": [40, 40, 70, 78, 87, 89, 96, 108, 110, 110, 117, 118, 121, 122, 124, "…", 859, 860, 867, 876, 895], "ζ = 1/2": [73, 73, 76, 76, 103, 103, 105, 105, 110, 110, 113, 113, 127, 127, 130, 130, 137, 137, 142, 142, 148, 148, 152, 152, 166, 166, 176, 176, 182, 182, "…", 845, 845, 845, 845, 855, 855, 857, 857, 885, 885]}, "(0, 0, ζ)": {"ζ = 0": [0, 0, 0, 63, 65, 81, 86, 99, 103, 116, 122, 123, 124, 126, 127, 133, 138, "…", 864, 871, 871, 872, 892], "ζ = 1/4*": [22, 26, 46, 63, 65, 67, 79, 103, 115, 119, 120, 122, 125, 125, 127, 133, "…", 864, 869, 870, 878, 891], "ζ = 1/2": [45, 45, 49, 49, 65, 65, 96, 96, 112, 112, 122, 122, 127, 127, 133, 133, 136, 136, 138, 138, 155, 155, 159, 159, 165, 165, 173, 173, 176, 176, "…", 836, 836, 844, 844, 866, 866, 866, 866, 887, 887]}}, "density_of_states": {"bin_width_cm-1": 50, "percent_of_modes": [0, 6, 14, 15, 17, 9, 7, 4, 9, 1, 0, 0, 0, 0, 1, 3, 7, 5, 1]}, "mean_frequency_cm-1": 331, "mean_frequency_by_element_cm-1": {"Ca": 194, "Cr": 397, "Cl": 150, "O": 429}, "debye_temperature_of_the_mean_frequency_K": 636, "widest_gap_cm-1": 257, "branch_groups": [{"branches": 80, "range_cm-1": [0, 464], "kinetic_energy_percent": {"O": 44, "Ca": 30, "Cl": 15, "Cr": 11}}, {"branches": 16, "range_cm-1": [721, 931], "kinetic_energy_percent": {"O": 78, "Cr": 22}}], "zero_point_energy_meV_per_atom": 61.6, "vibrational_free_energy_meV_per_atom": {"50 K": 61, "100 K": 60, "200 K": 49, "298 K": 29, "600 K": -67, "1000 K": -250}, "vibrational_entropy_J_per_K_mol_atoms": {"50 K": 1.4, "100 K": 5.8, "200 K": 15.1, "298 K": 22.4, "600 K": 37.6, "1000 K": 49.7}, "isochoric_heat_capacity_J_per_K_mol_atoms": {"50 K": 3.4, "100 K": 9.9, "200 K": 16.7, "298 K": 19.7, "600 K": 23.2, "1000 K": 24.3}, "isochoric_specific_heat_at_298_K_J_per_g_K": 0.682, "mean_on_site_force_constant_N_per_m": {"Ca": 102, "Cr": 748, "Cl": 54, "O": 235}, "rms_displacement_along_one_axis_at_298_K_Å": {"Ca": 0.093, "Cr": 0.073, "Cl": 0.123, "O": 0.095}, "rms_displacement_along_one_axis_at_0_K_Å": {"Ca": 0.051, "Cr": 0.039, "Cl": 0.061, "O": 0.06}, "rms_displacement_by_axis_at_298_K_Å": {"Ca": {"a": 0.093, "b": 0.086, "c": 0.099}, "Cr": {"a": 0.07, "b": 0.074, "c": 0.074}, "Cl": {"a": 0.126, "b": 0.136, "c": 0.104}, "O": {"a": 0.094, "b": 0.093, "c": 0.098}}}, "ground_state": {"method": "r²SCAN+U", "program": "dft", "energy_above_hull_meV_per_atom": 0, "magnetic_order": "ferromagnetic", "kind_of_order_is_decided_in_this_method": false}, "notes_on_the_results": {"notes": ["The zone's boundary is listed only where a wave doubles the cell. The softest mode there has 35% of its kinetic energy on Ca, 28% on O, 24% on Cr and 14% on Cl, and moves the atoms mostly along a.", "The forces are those of its calculated ferromagnetic order at 0 K.", "The remaining notes are on the crystal's structure and ground state.", "The magnetic order is undecided, since the lowest states are too close to rank with confidence.", "The gap depends on the order: in r²SCAN+U and on the same k-points, another state, with opposed spins and no net moment, has a gap that is 0.06 eV wider.", "In our tests on oxides of tetravalent or pentavalent Cr, so narrow a gap in r²SCAN with a U was typically a quarter of HSE06's. So it may be several times too narrow, though the only one that we could set against measurement was too wide."]}, "run_times": {"this_property": ["r²SCAN+U single point, 117 runs (spin-polarised): from 81 s (32 atoms, 128 k-points) to 15 min (64 atoms, 64 k-points) on 16 vCPUs, summing to 11 h.", "PBEsol+U single point, 2 runs (32 atoms, 24 k-points, spin-polarised): 32 to 48 s each on 4 vCPUs (Intel Xeon).", "PBEsol+U single point, 2 runs (32 atoms, spin-polarised): 29 s (90 k-points) and 55 s (128 k-points) on 16 vCPUs (Intel Xeon).", "PBEsol+U search for the lowest filling of the orbitals (32 atoms, 8 k-points, spin-polarised, light settings): 5.1 min on 4 vCPUs (Intel Xeon).", "PBEsol+U relaxation (32 atoms, 36 k-points, spin-polarised, 6 steps): 25 s on 16 vCPUs (AMD EPYC).", "PBEsol+U single point with band energies, 2 runs (32 atoms, 90 k-points, spin-polarised): 34 s (bands at 26 k-points) and 41 s (bands at 72 k-points) on 16 vCPUs.", "PBEsol+U DFPT permittivity and Born charges with their ground state (32 atoms, 90 k-points, further k-points of its own for the field's response, spin-polarised): 4.2 min on 16 vCPUs (Intel Xeon).", "phonopy, phonon spectrum and thermal properties from given force constants (32 atoms): 14 s on 4 vCPUs (Intel Xeon).", "phonopy, phonon density of states from given force constants (32 atoms): 3 s on 4 vCPUs (Intel Xeon).", "phonopy, phonon dispersion from given force constants (32 atoms): 2 s on 4 vCPUs (Intel Xeon).", "Together these used 172 vCPU-hours."]}}